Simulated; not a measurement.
{"formula": "CsMnScS3", "space_group": "Cmcm", "property": "orbital make-up of the electronic states", "method": {"name": "r²SCAN+rVV10, with Löwdin's projections of the states", "program": "our DFT code", "known_error": "In our tests on 61 crystals, our DFT code and VASP agreed within 0.05 eV on a centre and 1 point on a share nine times in ten, but another choice of orbitals often changes a share by 10 to 60% of itself, and typically moves a centre by 0.1 eV, or by 0.3 for an early metal's d and 0.7 for a metal's p."}, "notes": ["Our DFT code projects the states on free atoms' orbitals, made orthogonal by Löwdin's method, and our own script averages over energy, so counts and shares are approximate.", "A shell's centre is the mean energy of the middle 80% of its filled states, over all its element's atoms, and its marks are the means around their 10% and 90% points. Its count includes its share of the bonds, so a formally empty shell has one too.", "Energies are from the valence-band top, and states are counted down to −12 eV, or −17 for Cs 5p, Sc 3d and S 3p. A shell may have gaps between its marks, so its centre is a mean and needn't be a level. Weight in a distant band can pull a mark far out, and the centre too.", "The shares of the highest filled and the lowest empty state are means over any states that are degenerate with them. Those within 0.3 eV can differ, since a flatter band nearby can outweigh that state.", "The rest of the states lies in shells that aren't named, such as most elements' outer s, or in no orbital, as between the atoms. Most metals' empty p shells aren't projected on, so their neighbours' counts and shares take in part of that weight.", "The empty d shell of Cs isn't projected on, so the other atoms' shares take in part of that weight.", "The d shell of Sc is wide enough to take in part of the neighbours' states, so its weight in the filled states can be too high.", "These states are calculated without spin–orbit coupling, which would split Cs 5p.", "The remaining notes are on the crystal's structure and ground state.", "Without a U, the gap in r²SCAN+rVV10 of a compound with moments on an open d shell can be several times too narrow.", "r²SCAN+rVV10 can choose the wrong magnetic order, or give one to a crystal that really has none."], "values": {"filled_shells": {"Cs 5p": {"electrons_per_atom": 6.0, "centre_eV": -8.14, "lower_mark_eV": -8.7, "upper_mark_eV": -7.7}, "Mn 3d": {"electrons_per_atom": 5.4, "centre_eV": -2.4, "lower_mark_eV": -4.0, "upper_mark_eV": -0.5}, "Sc 3d": {"electrons_per_atom": 1.6, "centre_eV": null, "lower_mark_eV": null, "upper_mark_eV": -0.9}, "S 3p": {"electrons_per_atom": 5.0, "centre_eV": -2.51, "lower_mark_eV": -4.1, "upper_mark_eV": -0.8}}, "shares_within_0.3_eV_of_the_valence_band_top_percent": {"S 3p": 57, "Mn 3d": 35, "Sc 3d": 3, "the rest": 5}, "shares_within_0.3_eV_of_the_conduction_band_bottom_percent": {"Sc 3d": 54, "Mn 3d": 32, "S 3p": 7, "the rest": 7}, "shares_of_the_highest_filled_state_percent": {"S 3p": 60, "Mn 3d": 33, "Sc 3d": 2, "the rest": 4}, "shares_of_the_lowest_empty_state_percent": {"Sc 3d": 63, "Mn 3d": 25, "S 3p": 5, "the rest": 6}}, "structure": {"cell": {"a": 3.849, "b": 15.323, "c": 10.172}, "sites": [["Cs", "4c", 0, 0.2614, 0.25], ["Mn", "4c", 0, 0.5403, 0.25], ["Sc", "4a", 0, 0, 0], ["S", "4c", 0, 0.9504, 0.25], ["S", "8f", 0, 0.3885, 0.548]], "relaxed_in": "r²SCAN+rVV10", "starting_structure": "a calculated one from the Alexandria database"}, "ground_state": {"method": "r²SCAN+rVV10", "program": "our DFT code", "energy_above_hull_meV_per_atom": 15, "magnetic_order": "antiferromagnetic"}, "notes_on_the_results": {"notes": ["Part of Sc 3d lies far down, among the s bands, which pull its lower mark down to −9.1 eV, and can pull its centre too, which comes out at −2.83 eV, so neither is given as a value.", "The highest energy at which Cs 5p holds most of the states is −7.58 eV, and the next band begins 2.75 eV above that."]}, "run_times": {"this_property": ["Our DFT code, r²SCAN+rVV10 single point with density of states (24 atoms, 48 k-points, 384-point k-mesh for the density of states, spin-polarised): 2.6 min on 16 vCPUs (Intel Xeon)."]}}